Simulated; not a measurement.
{"formula": "ZrTi2Ta", "space_group": "P4/mmm", "property": "altermagnetism and spin splitting", "method": {"name": "r²SCAN", "program": "dft", "known_error": "Its classing of a given order agreed with a second analysis for all 137 antiferromagnets in our tests, so it is as sure as the calculated order and structure."}, "notes": ["The values leave out spin–orbit coupling.", "The remaining notes are on the crystal's structure and ground state.", "r²SCAN can give a metal moments that are too large, or that the real one lacks, and can choose the wrong order."], "structure": {"cell": {"a": 3.375, "c": 6.761}, "sites": [["Zr", "1a", 0, 0, 0], ["Ti", "2h", 0.5, 0.5, 0.277], ["Ta", "1b", 0, 0, 0.5]], "relaxed_in": "r²SCAN", "starting_structure": "a calculated one from the Alexandria database"}, "values": {"is_altermagnet": false, "largest_spin_moment_within_a_sphere_μB": 1.14}, "ground_state": {"method": "r²SCAN", "program": "dft", "energy_above_hull_meV_per_atom": 57, "magnetic_order": "antiferromagnetic"}, "notes_on_the_results": {"notes": ["In the calculated order, spins are opposed in all of the Ti–Ti pairs at 3.02 Å and in all at 3.38 Å. The real crystal's pattern can be another.", "It isn't an altermagnet, since a translation takes one spin's atoms to the other's, which makes the two spins' bands the same at every k-point. None of the orders that were searched is one."]}}